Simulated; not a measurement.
{"material": "amorphous In₈₂W₁₈ oxide", "nominal_atomic_percent": {"In": 29.6, "O": 63.9, "W": 6.5}, "how_its_cells_were_made": "The learned potential PET-MAD-S 1.6 cooled 6 melts of about 101 atoms (starting temperature 3000 to 3600 K) at 65 to 210 K/ps, with its pressure corrected to DFT's, to 45% of their starting temperature, and then to 300 K in a few ps. VASP, in r²SCAN+rVV10 without spin, then relaxed each glass's atoms and volume at 0 K. Springs kept the hot anions from pairing. So fast a quench leaves more disorder than a real glass has, and the composition may really crystallise or unmix.", "remarks": ["Some of these results are doubtful; see the notes after them."], "cell": "Number 3 of 5. One cell's values scatter about the glass's.", "atoms_in_the_cell": {"In": 30, "O": 63, "W": 6}, "structure": {"method": "A learned potential's quench, last relaxed in r²SCAN+rVV10 by our DFT code.", "cubic_cell_side_angstrom": 10.893, "positions_angstrom": {"In": [[7.26, 9.92, 4.15], [5.64, 2.22, 2.16], [9.67, 6.94, 4.7], [8.82, 1.74, 1.81], [7.57, 7.02, 1.57], [4.35, 0.26, 9.73], [7.56, 1.52, 9.64], [4.56, 5.53, 0.95], [4.08, 10.82, 4.23], [2.97, 8.47, 0.49], [0.44, 0.62, 3.98], [1.85, 1.35, 7.3], [7.26, 4.49, 3.89], [10.32, 6.33, 7.73], [10.13, 9.23, 2.13], [1.06, 0.2, 0.39], [6.48, 10.15, 1.11], [4.84, 7.44, 3.67], [10.51, 3.9, 4.21], [8.9, 1.71, 6.01], [1.57, 8.49, 3.82], [7.91, 4.52, 10.79], [5.77, 7.62, 9.5], [6.01, 10.2, 7.06], [7.62, 4.22, 7.54], [4.63, 3.47, 8.69], [2.3, 5.77, 5.87], [2.17, 5.83, 9.52], [0.19, 5.84, 1.34], [10.24, 9.85, 6.52]], "O": [[0.22, 1.43, 9.81], [1.31, 5.53, 7.74], [0.3, 5.44, 5.29], [7.19, 0.66, 2.64], [2.49, 10.15, 10.14], [3.28, 4.16, 4.43], [3.29, 1.85, 8.76], [1.37, 10.21, 7.57], [2.87, 6.96, 4.19], [5.74, 3.04, 4.23], [8.9, 2.26, 8.12], [9.38, 7.64, 9.05], [5.03, 9.35, 10.74], [10.5, 0.44, 1.92], [3.73, 4.48, 6.86], [6.39, 6.05, 0.03], [0.02, 0.96, 6.08], [6.8, 8.44, 7.79], [1.47, 2.4, 4.06], [10.49, 9.6, 4.21], [9.2, 10.26, 8.41], [10.83, 7.36, 2.86], [5.79, 0.16, 5.26], [7.35, 3.46, 1.89], [2.18, 10.32, 4.62], [8.05, 8.91, 2.34], [5.8, 3.14, 6.89], [9.29, 4.68, 8.83], [9.63, 2.09, 3.8], [5.61, 1.2, 0.35], [7.49, 8.44, 10.64], [1.91, 6.57, 0.53], [7.8, 7.96, 5.0], [3.51, 1.77, 5.88], [4.08, 9.84, 7.95], [1.19, 7.91, 9.02], [3.83, 4.73, 10.06], [6.09, 0.67, 8.55], [6.66, 3.49, 9.43], [10.46, 9.29, 0.01], [8.48, 6.17, 6.56], [0.62, 3.03, 7.74], [2.64, 7.81, 6.7], [6.08, 5.56, 5.43], [6.22, 6.06, 2.82], [1.64, 9.46, 1.87], [1.89, 2.01, 1.26], [10.66, 7.88, 6.3], [8.32, 10.64, 5.87], [3.64, 7.56, 9.35], [9.06, 2.72, 10.8], [9.1, 5.33, 3.44], [1.13, 4.34, 2.46], [8.39, 3.64, 5.63], [5.35, 9.48, 3.07], [6.28, 6.03, 7.98], [4.02, 3.8, 1.89], [8.22, 10.85, 10.87], [9.15, 6.0, 0.69], [5.36, 8.06, 5.66], [4.26, 7.38, 1.66], [0.51, 4.24, 10.28], [3.79, 1.58, 3.03]], "W": [[2.48, 8.8, 8.13], [4.45, 3.27, 5.56], [10.52, 3.05, 9.23], [6.72, 6.98, 6.38], [9.01, 9.18, 9.82], [2.46, 3.01, 2.6]]}}, "density": {"method": "The volume that VASP's r²SCAN+rVV10 gave after the learned potential's quench.", "known_error": "It was 4% from the measured density (root mean square) in 45 oxide glasses and dense films.", "g_per_cm3": 7.14}, "thermal_conductivity": {"method": "Calculated by the harmonic theory of Allen and Feldman, in r²SCAN+rVV10 without spin, by our plane-wave PAW DFT code. That relaxed the cell's atoms again at its volume, to 0.003 eV/Å, and found its force constants by perturbation theory, at 500 eV and Γ. They were interpolated to 4×4×4 wavevectors, with the long-ranged forces of the Born charges. A mode's diffusivity sums its couplings to the others by the heat flux, and we gave that sum's delta function a Gaussian's standard deviation of 1 meV, which is four spacings of the lower half of the modes. The modes have Bose–Einstein statistics, and the structure is frozen at every temperature. Anharmonicity, the long free paths of sound waves, any electrons' heat and a film's interfaces are left out.", "known_error": "It usually reads low, and it failed its check on films. For about 55 bulk oxide glasses at room temperature, it gave a median 0.8 of the measured value, and 0.65 to 1.1 for eight in ten. About a quarter of those were measured as diffusivities, which we multiplied by our own heat capacities. For 19 oxide and nitride films the median was 0.8 too, but that range was 0.5 to 1.6, and it predicted the changes between one laboratory's films no better than assuming none. In–Zn and In–Ga–Zn oxides read 0.45 to 0.75, and no oxide of Hf or Zr could be checked. Other temperatures are nearly unchecked, and the cold values can be much lower still, as Si₃N₄'s was at 100 K.", "cautions": ["Some of these results are doubtful; see the notes after them."], "at_300_k_w_per_m_k": 0.748, "along_x_y_and_z_at_300_k_w_per_m_k": [0.753, 0.741, 0.749], "by_temperature_w_per_m_k": {"100 K": 0.431, "150 K": 0.558, "200 K": 0.646, "250 K": 0.706, "300 K": 0.748, "400 K": 0.798, "500 K": 0.826, "600 K": 0.842}, "notes_on_the_results": {"cautions": ["In this cell, some interpolated modes away from Γ are imaginary, and are left out."]}}, "dielectric_response": {"method": "Perturbation theory in r²SCAN+rVV10 by our DFT code, on a shifted 2×2×2 mesh, with the ions' part from the harmonic modes at Γ. One soft mode can dominate that part in a cell.", "known_error": "These weren't themselves checked against measurements. In 356 oxide cells both constants were a median 2% above those of a method in VASP, whose static constant erred by about 25% against measured oxides. That one was 1.6 to 1.8 times too high for five of nine films with much La or Zr, and only 0.4 to 0.6 of the four highest measured constants, those of Nb₂O₅, SrTa₂O₆, LaLuO₃ and a bismuth borate.", "electronic_dielectric_constant": 4.52, "static_dielectric_constant": 19.7, "mean_born_charges_e": {"In": 3.41, "O": -2.19, "W": 5.99}}, "notes_on_the_results": {"remarks": ["1 of the 6 melts showed Bragg peaks at first, and ended amorphous only when cooled again, faster.", "1 of the 6 melts ended with crystallites or stacked layers, and is left out."]}, "run_times": ["r²SCAN+rVV10 relaxation, perturbation theory with a field and Allen–Feldman sums in our DFT code (99 atoms): 543 s on 16 vCPUs (AMD EPYC)."]}